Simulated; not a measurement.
{"material": "Au(001) on TaC(001) (rock salt structure)", "family": "metal films on conducting carbides and nitrides", "design": {"metal": "Au(001)", "substrate": "TaC(001)"}, "interface": "Au(001) on TaC(001) (rock salt structure)", "metal_structure": "fcc", "model": "A clean film on a clean face, at 0 K. It is strained to a common cell with at least six of its atoms to a layer, and never to a smaller one or a multiple of that, even where the two lattices match, so it usually meets the face at many different sites. The work of adhesion is the work to part them, or twice the metal's surface energy if that is less. The contact angle follows from it by the Young–Dupré equation.", "method": "r²SCAN+rVV10 with PAW at 450 eV, in the DFT code. The learned potential PET-MAD searched for the face's reconstruction and the film's placing, and DFT relaxed the lowest that it found, with the ceramic's lower half held and the film's outer layers rigid. There is no dipole correction. Each material's crystal and surface energy, and an insulator's band edges, were calculated once beforehand, and aren't among this design's timed runs.", "check_against_measurements": {"summary": "The work of adhesion was compared with published wetting, mostly read at second hand (Samsonov 1980, Xiao 1996, Nicholas 1998, Frage 2002, and others). Nearly all is of liquid drops, whose works were divided by 0.78, the median ratio of the liquids' measured tensions to the calculated surface energies. Only six pairs on these crystals were scored, too few for a verdict. Changes between Ag, Cu, Co and Ni on TiN were 0.89 J/m² off, against 1.68 for predicting none. The one change of substrate was 2.7 J/m² off, against a single doubtful angle for Co on ZrN, so the least change is supported only for a change of metal. On TiN and TiC, Ag, Cu, Co and Sn came out 0.5 to 1.2 J/m² too high. Pairs that reacted in the laboratory or were disputed were left out, though some are allowed here, such as Co on TiC. The angle was not scored, and the height is unchecked. Those six are all on the rock salt structure. Two that were found later, Cu on Mo₂C and Ag on Ti₂SnC, were missed by 0.1 and 0.2 J/m². The second was calculated to wet fully, so its value is just twice silver's surface energy. The other structures are unchecked, as are films of Sb, Bi and compounds.", "properties": {"work of adhesion": {"bar": "missed, with an error in a change of 1.30 J/m² where at most 0.45 was allowed, on 4 independent changes where 8 were needed", "least_change_taken_as_resolved": "1.5 J/m²"}}}, "work_of_adhesion_J_per_m2": 2.07, "work_to_part_J_per_m2": 2.07, "work_to_part_before_sides_relax_J_per_m2": 2.38, "work_to_part_by_PET_MAD_J_per_m2": 1.22, "contact_angle_degrees": 61, "metal_surface_energy_J_per_m2": 1.39, "ceramic_surface_energy_mean_of_both_faces_J_per_m2": 2.14, "first_layer_above_highest_ceramic_atom_angstrom": 2.39, "first_layer_to_nearest_ceramic_atom": {"Au–C": {"least_angstrom": 2.36, "mean_angstrom": 2.79}, "Au–Ta": {"least_angstrom": 2.76, "mean_angstrom": 2.84}}, "area_angstrom2": 79.4, "film_principal_strains": [0.0242, 0.0242], "angle_as_laid_between_film_shortest_in_plane_bond_and_face_shortest_repeat_degrees": 45.0, "k_mesh": [3, 3, 1], "structure_relaxed_by_PET_MAD": {"cell_angstrom": [[6.299, 6.299, 0.0], [-6.299, 6.299, 0.0], [0.0, 0.0, 26.356]], "elements": ["C", "C", "C", "C", "C", "C", "C", "C", "Ta", "Ta", "Ta", "Ta", "Ta", "Ta", "Ta", "Ta", "C", "C", "C", "C", "C", "C", "C", "C", "Ta", "Ta", "Ta", "Ta", "Ta", "Ta", "Ta", "Ta", "C", "C", "C", "C", "C", "C", "C", "C", "Ta", "Ta", "Ta", "Ta", "Ta", "Ta", "Ta", "Ta", "C", "C", "C", "C", "C", "C", "C", "C", "Ta", "Ta", "Ta", "Ta", "Ta", "Ta", "Ta", "Ta", "Au", "Au", "Au", "Au", "Au", "Au", "Au", "Au", "Au", "Au", "Au", "Au", "Au", "Au", "Au", "Au", "Au", "Au", "Au", "Au", "Au", "Au", "Au", "Au", "Au", "Au", "Au", "Au", "Au", "Au", "Au", "Au", "Au", "Au", "Au", "Au"], "positions_angstrom": [[-1.576, 4.724, 5.5], [-1.576, 7.873, 5.5], [1.574, 1.574, 5.5], [1.574, 4.724, 5.5], [1.574, 7.873, 5.5], [1.574, 11.023, 5.5], [4.723, 4.724, 5.5], [4.723, 7.873, 5.5], [3.149, 9.448, 5.703], [-3.15, 6.298, 5.703], [6.298, 6.298, 5.703], [-0.001, 3.149, 5.703], [-0.001, 6.298, 5.703], [-0.001, 9.448, 5.703], [3.149, 3.149, 5.703], [3.149, 6.298, 5.703], [-3.15, 3.15, 7.799], [-3.15, 6.299, 7.799], [0.0, 0.0, 7.799], [0.0, 3.15, 7.799], [-0.0, 6.299, 7.799], [0.0, 9.449, 7.799], [3.15, 3.15, 7.799], [3.15, 6.299, 7.799], [-1.575, 4.724, 7.799], [-1.575, 7.874, 7.799], [1.575, 1.575, 7.799], [1.575, 4.724, 7.799], [1.575, 7.874, 7.799], [-4.724, 4.724, 7.799], [4.724, 4.724, 7.799], [-1.575, 1.575, 7.799], [-1.574, 4.728, 10.069], [-1.574, 7.876, 10.077], [1.577, 1.576, 10.068], [1.576, 4.726, 10.032], [1.574, 7.876, 10.069], [-4.723, 4.727, 10.032], [4.726, 4.726, 10.068], [-1.574, 1.576, 10.1], [-3.135, 3.138, 9.98], [-3.136, 6.311, 9.988], [-0.013, 0.017, 9.981], [-0.014, 3.139, 9.981], [-0.011, 6.312, 9.989], [-0.009, 9.44, 9.988], [3.161, 3.141, 9.989], [3.164, 6.316, 9.98], [3.146, 9.456, 12.265], [-3.153, 6.298, 12.347], [6.306, 6.296, 12.266], [0.006, 3.156, 12.265], [0.006, 6.298, 12.346], [0.006, 9.456, 12.346], [3.146, 3.157, 12.347], [3.146, 6.296, 12.266], [-1.574, 4.71, 12.193], [-1.574, 7.877, 12.213], [1.556, 1.579, 12.192], [1.576, 4.728, 12.127], [1.593, 7.878, 12.193], [1.576, 11.027, 12.127], [4.726, 4.745, 12.192], [4.725, 7.877, 12.275], [0.474, 18.429, 14.591], [2.672, 16.229, 14.596], [-1.573, 20.483, 15.037], [-1.574, 16.226, 14.827], [0.478, 14.176, 14.829], [-3.621, 18.428, 14.592], [2.679, 20.476, 14.826], [4.726, 18.426, 14.83], [0.486, 22.53, 14.596], [0.585, 20.482, 16.815], [2.572, 18.329, 16.71], [4.726, 16.339, 16.818], [-1.572, 18.324, 16.815], [0.577, 16.334, 16.71], [2.57, 14.183, 16.817], [-3.725, 16.334, 16.708], [-1.573, 14.182, 16.868], [0.579, 12.03, 16.714], [0.527, 18.385, 18.806], [2.627, 16.285, 18.806], [-1.573, 20.485, 18.806], [-1.573, 16.285, 18.806], [0.527, 14.185, 18.806], [-3.672, 18.385, 18.806], [2.627, 20.485, 18.806], [4.727, 18.385, 18.806], [0.527, 22.584, 18.806], [0.527, 20.485, 20.856], [2.627, 18.385, 20.856], [4.727, 16.285, 20.856], [-1.573, 18.385, 20.856], [0.527, 16.285, 20.856], [2.627, 14.185, 20.856], [-3.672, 16.285, 20.856], [-1.573, 14.185, 20.856], [0.527, 12.086, 20.856]]}, "structure_relaxed_by_DFT": {"cell_angstrom": [[6.299, 6.299, 0.0], [-6.299, 6.299, 0.0], [0.0, 0.0, 26.356]], "elements": ["C", "C", "C", "C", "C", "C", "C", "C", "Ta", "Ta", "Ta", "Ta", "Ta", "Ta", "Ta", "Ta", "C", "C", "C", "C", "C", "C", "C", "C", "Ta", "Ta", "Ta", "Ta", "Ta", "Ta", "Ta", "Ta", "C", "C", "C", "C", "C", "C", "C", "C", "Ta", "Ta", "Ta", "Ta", "Ta", "Ta", "Ta", "Ta", "C", "C", "C", "C", "C", "C", "C", "C", "Ta", "Ta", "Ta", "Ta", "Ta", "Ta", "Ta", "Ta", "Au", "Au", "Au", "Au", "Au", "Au", "Au", "Au", "Au", "Au", "Au", "Au", "Au", "Au", "Au", "Au", "Au", "Au", "Au", "Au", "Au", "Au", "Au", "Au", "Au", "Au", "Au", "Au", "Au", "Au", "Au", "Au", "Au", "Au", "Au", "Au"], "positions_angstrom": [[-1.576, 4.724, 5.5], [-1.576, 7.873, 5.5], [1.574, 1.574, 5.5], [1.574, 4.724, 5.5], [1.574, 7.873, 5.5], [1.574, 11.023, 5.5], [4.723, 4.724, 5.5], [4.723, 7.873, 5.5], [3.149, 9.448, 5.703], [-3.15, 6.298, 5.703], [6.298, 6.298, 5.703], [-0.001, 3.149, 5.703], [-0.001, 6.298, 5.703], [-0.001, 9.448, 5.703], [3.149, 3.149, 5.703], [3.149, 6.298, 5.703], [-3.15, 3.15, 7.799], [-3.15, 6.299, 7.799], [0.0, 0.0, 7.799], [0.0, 3.15, 7.799], [0.0, 6.299, 7.799], [0.0, 9.449, 7.799], [3.15, 3.15, 7.799], [3.15, 6.299, 7.799], [-1.575, 4.724, 7.799], [-1.575, 7.874, 7.799], [1.575, 1.575, 7.799], [1.575, 4.724, 7.799], [1.575, 7.874, 7.799], [-4.724, 4.724, 7.799], [4.724, 4.724, 7.799], [-1.575, 1.575, 7.799], [-1.575, 4.725, 10.058], [-1.575, 7.873, 10.057], [1.575, 1.574, 10.058], [1.575, 4.724, 10.034], [1.575, 7.874, 10.058], [-4.725, 4.723, 10.034], [4.724, 4.724, 10.058], [-1.575, 1.574, 10.114], [-3.13, 3.131, 9.959], [-3.14, 6.309, 9.935], [-0.019, 0.018, 9.959], [-0.019, 3.131, 9.959], [-0.01, 6.31, 9.936], [-0.012, 9.437, 9.936], [3.161, 3.138, 9.935], [3.168, 6.318, 9.959], [3.143, 9.456, 12.19], [-3.153, 6.295, 12.301], [6.306, 6.292, 12.19], [0.007, 3.156, 12.191], [0.004, 6.296, 12.301], [0.003, 9.452, 12.301], [3.146, 3.153, 12.301], [3.143, 6.292, 12.19], [-1.575, 4.707, 12.172], [-1.575, 7.874, 12.168], [1.558, 1.574, 12.172], [1.575, 4.724, 12.13], [1.592, 7.874, 12.173], [1.575, 11.023, 12.13], [4.724, 4.742, 12.173], [4.724, 7.874, 12.29], [0.471, 18.434, 14.564], [2.682, 16.222, 14.565], [-1.574, 20.477, 14.93], [-1.574, 16.225, 14.77], [0.473, 14.178, 14.769], [-3.618, 18.433, 14.564], [2.679, 20.478, 14.769], [4.726, 18.431, 14.768], [0.47, 22.52, 14.566], [0.578, 20.478, 16.711], [2.574, 18.326, 16.633], [4.726, 16.33, 16.71], [-1.574, 18.327, 16.711], [0.579, 16.331, 16.634], [2.574, 14.178, 16.711], [-3.726, 16.331, 16.633], [-1.574, 14.178, 16.776], [0.578, 12.026, 16.634], [0.526, 18.378, 18.654], [2.626, 16.278, 18.654], [-1.574, 20.478, 18.654], [-1.574, 16.278, 18.654], [0.526, 14.179, 18.654], [-3.674, 18.378, 18.654], [2.626, 20.478, 18.654], [4.725, 18.378, 18.654], [0.526, 22.578, 18.654], [0.526, 20.478, 20.704], [2.626, 18.378, 20.704], [4.725, 16.278, 20.704], [-1.574, 18.378, 20.704], [0.526, 16.278, 20.704], [2.626, 14.179, 20.704], [-3.674, 16.278, 20.704], [-1.574, 14.179, 20.704], [0.526, 12.079, 20.704]]}, "run_times": ["search of a film's placings with PET-MAD (100 atoms): 55 s on 16 vCPUs (AMD EPYC).", "r²SCAN+rVV10 relaxation of a slab, 5 runs (36 to 100 atoms): 42 to 347 s each on 16 vCPUs (AMD EPYC, Intel Xeon)."]}